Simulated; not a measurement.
{"material": "amorphous SiO₂/largely crystalline HfO₂ with an oxide layer of 75% Tb and 25% Pr", "family": "dipole layers between amorphous silica and largely crystalline hafnia", "design": {"dopant": "Pr", "codopant": "Tb", "share": 75}, "added_cations_1e14_per_cm2": {"Pr": 1.81, "Tb": 5.44}, "method": "Learned potentials made this structure. NEP89 quenched the two films, and PET-MAD relaxed them, and then, with every mass set to 25 u, melted the middle of the stack at 5000 K, held it at 3200 K for 4.5 ps, cooled it to 1400 K in 9 ps and then to 100 K, and relaxed it. r²SCAN in our DFT code at 500 eV (PAW, Γ point, dipole correction) then relaxed it for up to 12 steps, towards 0.12 eV/Å. Atoms tagged 0 stayed where the potentials put them, and those tagged 2 moved as one body. The undoped stacks' and crystalline oxides' values were calculated beforehand in our DFT code, with the same PAW files. A threshold shift is the vacuum step of a blank, which is the same stack with a layer of HfO₂, less this stack's. The learned potential is poor for open 4f shells, so it melted La in place of Pr, and only the DFT relaxation tells the two apart. There Pr is trivalent, with its 4f electrons held in the core, so their levels are left out of the gap. The learned potential is poor for open 4f shells, so it melted Y in place of Tb, and only the DFT relaxation tells the two apart. There Tb is trivalent, with its 4f electrons held in the core, so their levels are left out of the gap.", "check_against_measurements": "This method missed its check: for six elements, differences between mean shifts were 0.32 V off, where 0.25 was allowed and predicting no change gives 0.44. That supports a large change's direction, and not its size. The other quantities are unchecked. No measured shift was compared for Pr. No measured shift was compared for Tb.", "limits": "There is no silicon channel, gate metal or fixed charge, and the layer was put at the interface by hand. The potentials have no explicit long-range electrostatics. PET-MAD's energies favour large dipoles more than r²SCAN's do, so it probably exaggerates differences between layers. The slab's free faces can set its gap. The melt's height is fixed by an assumed volume for each oxide, which the added thickness mostly repeats.", "note": "This is one small glass. Its step scatters from glass to glass by 0.6 to 1.2 V, depending on the layer, so only the mean of many is a prediction. A state's shares are as our DFT code divides it among the atoms, and another division would give other shares.", "caution": "Some of these results are doubtful; see the notes after them.", "zero_of_the_shifts": "The blank only adds HfO₂ to HfO₂, which should shift nothing, yet its vacuum step lies 0.26 ± 0.05 V from that of the stack with no layer, for an unknown cause. So the zero of these shifts is unsure by about that much, and those from the blank were mostly more negative than the measured ones.", "threshold_shift_of_all_cells_V": {"mean": -0.464, "standard_error": 0.074, "cells": 128, "mean_from_the_stack_with_no_layer": -0.199}, "r2SCAN": {"vacuum_step_hafnia_less_silica_eV": -3.096, "slab_gap_eV": 1.98, "highest_filled_state_shares": {"O": 0.95, "Si": 0.04, "Hf": 0.0, "Tb": 0.01, "Pr": 0.0}, "lowest_empty_state_shares": {"O": 0.39, "Si": 0.0, "Hf": 0.61, "Tb": 0.0, "Pr": 0.0}, "threshold_shift_V": 2.12, "largest_force_left_eV_per_angstrom": 0.323, "dopants": {"Pr": {"effective_coordination_number": 5.64, "oxygen_bond_angstrom": 2.392, "share_of_its_oxygens_on_Si": 0.64, "share_of_its_oxygens_on_Hf": 0.18}, "Tb": {"effective_coordination_number": 5.17, "oxygen_bond_angstrom": 2.281, "share_of_its_oxygens_on_Si": 0.31, "share_of_its_oxygens_on_Hf": 0.65}}, "Si_O_Si_bridges": 42, "oxygens_on_one_Si": 12, "O_O_bonds": 0}, "structure_from_the_learned_potentials": {"cell_angstrom": [10.5, 10.5, 30.0], "elements": "O O O O O O Si O Si Si Si O O O O O Si Si Si O O O O O O Si Si Si O O O Si O O O O Si O O O O Si O O O O Si Si O O Si Si O O Si O O O O O Si Si Si Si O O O Si O O O Si O O Hf O O Hf O Hf O O O Hf O Hf O O O O Hf O Hf Hf Hf Hf O O O O O O Hf O O O Hf O Hf O O O O Hf O O Hf Hf O O O Hf O O Hf O Hf O O O Hf Hf O O O Hf Hf O O O O Hf O O Tb Tb Pr O Tb Tb O O O O O O O O Pr Tb O Tb O O", "tags": "10111001101101000101001001100010000101111001000010001111001111100101010121112212222122111221211121121122211112112222121221122112211122122111222111111111111111111111", "positions_angstrom": [[7.699, 2.613, 10.092], [5.072, 6.774, 6.769], [5.649, 6.296, 10.217], [7.403, 4.652, 11.584], [2.392, 8.222, 11.573], [7.881, 7.636, 6.432], [1.552, 8.604, 6.774], [5.946, 8.749, 10.996], [4.475, 5.26, 9.983], [4.148, 9.952, 6.607], [5.317, 2.525, 13.627], [1.309, 4.216, 14.802], [2.979, 3.093, 6.676], [3.859, 2.043, 13.086], [3.766, 5.393, 8.499], [9.77, 1.144, 8.864], [4.413, 2.364, 6.908], [5.967, 9.268, 12.533], [8.202, 1.289, 9.268], [3.378, 5.63, 11.114], [1.189, 4.68, 8.258], [5.832, 3.13, 6.6], [2.08, 0.214, 12.43], [2.469, 7.542, 7.639], [9.342, 5.638, 5.711], [2.155, 6.62, 11.499], [3.602, 0.669, 12.22], [9.357, 4.074, 6.158], [6.7, 7.83, 8.624], [0.802, 9.751, 7.638], [1.097, 6.464, 10.274], [0.252, 5.694, 9.119], [4.373, 0.968, 6.06], [9.897, 6.681, 8.119], [2.63, 5.498, 6.176], [8.052, 7.073, 10.879], [3.447, 0.871, 9.061], [6.296, 2.464, 12.32], [0.771, 9.881, 10.237], [5.213, 3.838, 10.312], [9.389, 5.786, 12.737], [7.42, 2.819, 6.88], [1.883, 1.278, 8.878], [5.429, 3.905, 14.474], [0.444, 3.66, 6.07], [4.423, 2.023, 8.496], [1.805, 4.212, 6.801], [0.62, 0.262, 8.877], [7.299, 10.147, 12.81], [3.784, 10.035, 8.2], [9.432, 7.019, 6.578], [6.34, 7.835, 7.046], [4.614, 10.081, 12.844], [9.609, 4.999, 10.084], [6.625, 7.557, 10.184], [1.076, 8.177, 20.627], [8.34, 2.939, 5.472], [7.462, 1.465, 7.813], [8.269, 6.74, 15.28], [3.842, 0.773, 10.625], [1.99, 5.682, 14.571], [8.692, 5.57, 11.293], [1.188, 7.532, 16.824], [3.541, 6.37, 7.224], [8.438, 3.956, 7.556], [7.857, 10.457, 10.047], [2.795, 9.296, 5.902], [6.622, 3.368, 11.004], [5.598, 9.187, 6.482], [2.976, 3.328, 18.628], [0.24, 7.899, 6.035], [1.303, 9.464, 11.714], [7.643, 3.116, 22.51], [8.318, 3.255, 14.879], [9.95, 4.685, 18.977], [8.949, 6.668, 18.872], [7.642, 10.117, 22.511], [3.804, 1.362, 23.008], [10.38, 4.445, 17.1], [1.139, 6.611, 24.103], [7.686, 1.364, 24.468], [10.171, 6.613, 22.709], [10.17, 3.113, 22.711], [9.22, 1.437, 18.295], [2.434, 4.862, 24.479], [1.139, 3.111, 24.103], [10.442, 8.609, 17.125], [0.356, 2.762, 19.324], [8.31, 1.343, 20.531], [7.686, 4.863, 24.466], [6.394, 3.11, 24.097], [3.588, 8.382, 20.838], [9.056, 4.862, 22.995], [2.049, 3.294, 20.393], [7.283, 3.254, 20.442], [7.349, 9.975, 20.298], [10.493, 1.362, 24.523], [0.222, 1.279, 16.91], [8.657, 9.669, 15.12], [5.247, 1.361, 24.528], [0.891, 6.638, 15.501], [6.025, 1.541, 14.74], [1.14, 10.11, 24.103], [10.492, 4.863, 24.525], [2.393, 6.615, 22.521], [3.468, 4.82, 20.886], [6.65, 3.103, 16.115], [6.422, 8.124, 20.018], [4.317, 1.443, 18.705], [10.169, 10.111, 22.712], [2.893, 1.271, 16.945], [8.602, 9.839, 18.69], [4.917, 10.111, 22.716], [6.393, 6.61, 24.096], [2.434, 1.365, 24.48], [5.246, 8.36, 24.528], [2.461, 6.558, 20.268], [9.056, 1.362, 22.996], [6.296, 4.913, 16.906], [2.391, 3.116, 22.52], [7.644, 6.615, 22.51], [7.618, 6.595, 20.436], [3.381, 5.866, 15.298], [2.434, 8.364, 24.477], [3.806, 8.361, 23.006], [5.752, 0.043, 19.241], [10.163, 8.362, 19.246], [5.246, 4.861, 24.528], [7.686, 8.363, 24.465], [8.369, 3.337, 18.754], [2.253, 9.895, 20.492], [1.648, 10.334, 17.315], [10.492, 8.36, 24.525], [4.917, 3.111, 22.716], [8.841, 8.423, 20.883], [6.393, 10.11, 24.098], [9.057, 8.361, 22.995], [8.802, 4.827, 20.891], [3.814, 6.512, 18.802], [6.379, 5.122, 20.078], [4.918, 6.61, 22.714], [3.804, 4.861, 23.007], [2.391, 10.118, 22.521], [1.001, 5.081, 20.268], [4.889, 4.588, 18.575], [9.536, 5.0, 14.893], [5.619, 6.371, 15.082], [1.795, 6.142, 13.029], [4.802, 8.434, 18.527], [1.592, 3.083, 16.71], [0.688, 10.27, 19.169], [6.146, 7.948, 13.47], [3.045, 1.37, 20.647], [3.218, 10.033, 18.717], [5.984, 8.035, 16.839], [7.892, 1.538, 16.9], [2.406, 8.577, 16.605], [0.116, 9.08, 12.683], [8.716, 8.157, 13.235], [8.08, 0.999, 14.291], [1.155, 6.89, 18.354], [8.106, 8.41, 16.65], [5.493, 2.662, 19.922], [5.186, 2.554, 17.37]]}, "structure_after_r2SCAN": {"cell_angstrom": [10.5, 10.5, 30.0], "elements": "O O O O O O Si O Si Si Si O O O O O Si Si Si O O O O O O Si Si Si O O O Si O O O O Si O O O O Si O O O O Si Si O O Si Si O O Si O O O O O Si Si Si Si O O O Si O O O Si O O Hf O O Hf O Hf O O O Hf O Hf O O O O Hf O Hf Hf Hf Hf O O O O O O Hf O O O Hf O Hf O O O O Hf O O Hf Hf O O O Hf O O Hf O Hf O O O Hf Hf O O O Hf Hf O O O O Hf O O Tb Tb Pr O Tb Tb O O O O O O O O Pr Tb O Tb O O", "tags": "10111001101101000101001001100010000101111001000010001111001111100101010121112212222122111221211121121122211112112222121221122112211122122111222111111111111111111111", "positions_angstrom": [[7.648, 2.752, 9.875], [5.072, 6.774, 6.769], [5.758, 6.074, 10.061], [7.342, 4.581, 11.551], [2.443, 8.235, 11.441], [7.881, 7.636, 6.432], [1.552, 8.604, 6.774], [5.624, 8.584, 10.812], [4.452, 5.194, 9.948], [4.148, 9.952, 6.607], [5.232, 2.411, 13.413], [0.902, 4.144, 14.438], [2.979, 3.093, 6.676], [3.756, 1.912, 12.981], [3.766, 5.393, 8.499], [9.77, 1.144, 8.864], [4.413, 2.364, 6.908], [5.542, 8.903, 12.398], [8.202, 1.289, 9.268], [3.432, 5.675, 11.092], [1.189, 4.68, 8.258], [5.832, 3.13, 6.6], [1.874, 0.181, 12.363], [2.469, 7.542, 7.639], [9.342, 5.638, 5.711], [2.188, 6.638, 11.435], [3.43, 0.531, 12.177], [9.357, 4.074, 6.158], [6.7, 7.83, 8.624], [0.802, 9.751, 7.638], [1.106, 6.448, 10.253], [0.252, 5.694, 9.119], [4.373, 0.968, 6.06], [9.897, 6.681, 8.119], [2.63, 5.498, 6.176], [7.956, 7.049, 10.859], [3.447, 0.871, 9.061], [6.233, 2.316, 12.094], [0.694, 9.827, 10.192], [5.078, 3.742, 10.31], [9.298, 5.768, 12.666], [7.42, 2.819, 6.88], [1.883, 1.278, 8.878], [5.343, 3.793, 14.201], [0.444, 3.66, 6.07], [4.423, 2.023, 8.496], [1.805, 4.212, 6.801], [0.62, 0.262, 8.877], [6.884, 9.694, 12.741], [3.784, 10.035, 8.2], [9.432, 7.019, 6.578], [6.34, 7.835, 7.046], [4.289, 9.828, 12.81], [9.579, 5.0, 10.055], [6.519, 7.453, 10.132], [0.51, 8.057, 20.263], [8.34, 2.939, 5.472], [7.462, 1.465, 7.813], [7.957, 6.944, 15.076], [3.79, 0.69, 10.62], [1.753, 5.531, 14.428], [8.608, 5.53, 11.228], [0.756, 7.455, 16.518], [3.541, 6.37, 7.224], [8.438, 3.956, 7.556], [7.947, 10.83, 10.51], [2.795, 9.296, 5.902], [6.558, 3.345, 10.856], [5.598, 9.187, 6.482], [2.516, 3.095, 18.22], [0.24, 7.899, 6.035], [1.234, 9.351, 11.633], [6.96, 2.948, 22.132], [8.206, 3.043, 14.637], [9.435, 4.494, 18.688], [8.504, 6.426, 18.614], [6.959, 9.949, 22.133], [3.121, 1.194, 22.63], [10.024, 4.308, 16.852], [0.455, 6.443, 23.725], [7.003, 1.196, 24.09], [9.487, 6.445, 22.331], [9.486, 2.945, 22.333], [8.923, 1.208, 18.173], [1.75, 4.694, 24.101], [0.456, 2.943, 23.725], [9.991, 8.525, 16.74], [-0.176, 2.57, 19.19], [7.773, 1.147, 20.247], [7.003, 4.695, 24.088], [5.71, 2.942, 23.72], [2.999, 8.246, 20.465], [8.373, 4.694, 22.617], [1.596, 3.126, 20.018], [6.736, 3.083, 20.032], [6.783, 9.777, 19.904], [9.809, 1.193, 24.146], [-0.169, 1.239, 16.694], [8.624, 10.005, 14.519], [4.563, 1.192, 24.151], [0.579, 6.497, 15.236], [6.028, 1.36, 14.387], [0.456, 9.942, 23.726], [9.809, 4.695, 24.147], [1.709, 6.447, 22.144], [2.914, 4.678, 20.534], [6.623, 2.715, 15.873], [5.836, 7.959, 19.635], [3.884, 1.312, 18.18], [9.486, 9.943, 22.334], [2.484, 1.087, 16.435], [8.126, 9.618, 18.384], [4.234, 9.943, 22.338], [5.71, 6.442, 23.719], [1.75, 1.197, 24.102], [4.562, 8.192, 24.15], [1.95, 6.426, 19.859], [8.373, 1.194, 22.618], [6.212, 4.604, 16.622], [1.708, 2.948, 22.142], [6.96, 6.447, 22.132], [7.04, 6.43, 20.034], [3.058, 5.455, 15.347], [1.751, 8.196, 24.099], [3.122, 8.193, 22.628], [5.262, -0.123, 18.776], [9.612, 8.161, 18.868], [4.563, 4.693, 24.15], [7.002, 8.195, 24.087], [7.912, 3.084, 18.397], [1.692, 9.778, 20.104], [1.193, 10.234, 16.907], [9.808, 8.192, 24.147], [4.234, 2.943, 22.338], [8.248, 8.239, 20.521], [5.71, 9.942, 23.72], [8.374, 8.193, 22.617], [8.199, 4.636, 20.544], [3.347, 6.345, 18.429], [5.866, 4.937, 19.573], [4.234, 6.442, 22.336], [3.121, 4.693, 22.629], [1.708, 9.949, 22.143], [0.517, 4.927, 19.858], [4.45, 4.418, 17.983], [9.169, 5.005, 14.77], [5.432, 6.143, 14.907], [1.845, 6.169, 12.953], [4.265, 8.311, 18.027], [1.22, 2.965, 16.269], [0.131, 10.167, 18.798], [5.663, 7.488, 13.135], [2.539, 1.214, 20.381], [2.684, 9.975, 18.347], [5.562, 8.063, 16.39], [7.522, 1.088, 16.822], [2.013, 8.449, 16.317], [0.107, 8.761, 12.558], [8.575, 8.087, 13.06], [7.952, 1.003, 13.088], [0.698, 6.836, 18.037], [7.6, 9.029, 16.097], [4.962, 2.531, 19.447], [4.813, 2.34, 16.854]]}, "notes_on_the_results": {"known_limit": "Where our DFT code holds a lanthanide's 4f shell in the core, it uses pslibrary's PAW files with an added f projector. That projector was set by agreement with VASP, so a repeat in VASP isn't wholly independent. "}, "run_times": ["melt and quench of 2 cells with the learned potential PET-MAD, 64 runs (164 atoms): 2,642 to 5,636 s each on 4 vCPUs (AMD EPYC, Intel Xeon).", "r²SCAN relaxation in our DFT code, 128 runs (164 atoms): 145 to 1,518 s each on 16 vCPUs (AMD EPYC, Intel Xeon).", "HSE06 single point in our DFT code, 4 runs (164 atoms): 459 to 726 s each on 16 vCPUs (AMD EPYC)."]}